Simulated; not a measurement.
{"formula": "V5Mn3", "space_group": "P4/mmm", "property": "orbital make-up of the electronic states", "method": {"name": "r²SCAN, with Löwdin's projections of the states", "program": "our DFT code", "known_error": "In our tests on 61 crystals, our DFT code and VASP agreed within 0.05 eV on a centre and 1 point on a share nine times in ten, but another choice of orbitals often changes a share by 10 to 60% of itself, and typically moves a centre by 0.1 eV, or by 0.3 for an early metal's d and 0.7 for a metal's p."}, "notes": ["Our DFT code projects the states on free atoms' orbitals, made orthogonal by Löwdin's method, and our own script averages over energy, so counts and shares are approximate.", "A shell's centre is the mean energy of the middle 80% of its filled states, over all its element's atoms, and its marks are the means around their 10% and 90% points. Its count includes its share of the bonds, so a formally empty shell has one too.", "Energies are from the Fermi level, and states are counted down to −12 eV, or −17 for V 3d. A shell may have gaps between its marks, so its centre is a mean and needn't be a level. Weight in a distant band can pull a mark far out, and the centre too.", "Densities of states are of both spins, and are converged to about 5%, except beside narrow peaks and in dips. Those at the Fermi level are averaged over about 0.1 eV, so beside a steep edge they take in its tail.", "The rest of the states lies in shells that aren't named, such as most elements' outer s, or in no orbital, as between the atoms. Most metals' empty p shells aren't projected on, so their neighbours' counts and shares take in part of that weight.", "The remaining notes are on the crystal's structure and ground state.", "r²SCAN can give a metal moments that are too large, or that the real one lacks, and can choose the wrong order.", "r²SCAN's large moments on V made several metals' volumes over 5% too large in our tests."], "structure": {"cell": {"a": 2.924, "c": 11.818}, "sites": [["V", "1a", 0, 0, 0], ["V", "2g", 0, 0, 0.2469], ["V", "2h", 0.5, 0.5, 0.378], ["Mn", "1b", 0, 0, 0.5], ["Mn", "2h", 0.5, 0.5, 0.1243]], "relaxed_in": "r²SCAN", "starting_structure": "a calculated one from the Open Quantum Materials Database"}, "values": {"filled_shells": {"V 3d": {"electrons_per_atom": 4.0, "centre_eV": -1.78, "lower_mark_eV": -3.5, "upper_mark_eV": -0.5}, "Mn 3d": {"electrons_per_atom": 5.9, "centre_eV": -2.2, "lower_mark_eV": -3.5, "upper_mark_eV": -0.8}}, "states_at_the_fermi_level_per_eV_per_atom": 0.51, "mean_states_per_eV_per_atom_in_ranges_from_the_fermi_level": {"−1.5 to 0 eV": 1.25, "−0.3 to 0 eV": 0.67, "0 to 0.3 eV": 0.48, "0 to 1.5 eV": 0.84}, "shares_at_the_fermi_level_percent": {"V 3d": 61, "Mn 3d": 21, "the rest": 18}, "states_at_the_fermi_level_per_eV_per_atom_of_its_element": {"V 3d": 0.5, "Mn 3d": 0.29}}, "ground_state": {"method": "r²SCAN", "program": "our DFT code", "energy_above_hull_meV_per_atom": 13, "magnetic_order": "ferrimagnetic"}, "notes_on_the_results": {"notes": ["Within 1.5 eV of the Fermi level the density of states, per eV and atom and averaged over about 0.1 eV, is highest (1.81) at the upper end of that range. Within 1.5 eV of the Fermi level it is lowest (0.47) at +0.15 eV."]}, "run_times": {"this_property": ["Our DFT code, r²SCAN single point with density of states (8 atoms, 432 k-points, 2,904-point k-mesh for the density of states, spin-polarised): 21 s on 16 vCPUs (AMD EPYC)."]}}